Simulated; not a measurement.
{"formula": "Ca2Cu2In", "space_group": "C2/c", "property": "optical response and colour of a metal", "method": {"name": "r²SCAN", "program": "dft", "known_error": "In our tests on 21 metals, its reflectance near 633 nm missed the measured one by 4 percentage points in the median, but by 19 to 28 in copper, TiN and AuAl₂, and in an earlier test by 38 in VN."}, "notes": ["The spectrum is that of independent particles, without local fields or spin–orbit coupling. The free electrons' damping isn't calculated, but taken as 0.1 eV. The transitions between bands are smeared by 0.1 eV, and their lifetimes, which would smooth peaks and dips, are left out.", "A reflectance is a flat surface's at normal incidence, and the colour is that of its mirror reflection in daylight. They and ε are means over polarisations. The film is free-standing and has that mean ε, and the sunlight is AM1.5G. The sphere is far smaller than the wavelength, and a value for a range is a mean over photon energy.", "r²SCAN puts the filled d bands of Cu too high, so any transitions from them begin too low, in a true metal by some tenths of an eV.", "The lowest plasmon is taken as the first energy at which ε₁ rises through zero with an ε₂ under 2, or under 5 if that zero is sharp. The strongest peak of energy loss can lie far higher. Over 8 eV ε₁ often grazes zero, so the plasmon can be many eV wide, and another zero could have counted. Its energy hasn't been tested against measurement."], "caution": "The crystal's structure or ground state is in some doubt; see the notes after the results.", "values": {"unscreened_plasma_energy_of_free_electrons_eV": 3.82, "least_unscreened_plasma_energy_over_polarisations_eV": 3.33, "polarisation_of_plasmon_and_onset": "in the direction in which the crystal conducts best", "lowest_plasmon_eV": 11.2, "interband_onset_eV": null, "reflectance_percent": {"450 nm": 61, "550 nm": 66, "633 nm": 68, "650 nm": 69}, "permittivity_at_633_nm": {"ε1": -11, "ε2": 11}, "interband_ε2": {"0.5 eV": 82, "0.75 eV": 50, "1 eV": 31, "1.25 eV": 29, "1.5 eV": 21, "2 eV": 11, "3 eV": 4.9, "5 eV": 5.2}, "plasmonic_quality_−ε1/ε2_at_633_nm": 0.94, "colour_CIELAB": {"L*": 85, "a*": -1, "b*": 4, "C*": 5}, "sunlight_absorbed_by_an_opaque_piece_percent": 31, "daylight_through_a_10_nm_film_percent": 37, "width_of_hyperbolic_range_eV": 0.0, "absorption_of_a_small_sphere_in_water_um2_per_um3": {"400 to 700 nm": 33, "700 to 1350 nm": 4.8}, "mean_interband_ε2_from_800_to_2500_nm": 40}, "structure": {"cell": {"a": 9.898, "b": 5.698, "c": 8.125, "beta": 103.62}, "sites": [["Ca", "8f", 0.1489, 0.1444, 0.1487], ["Cu", "8f", 0.1414, 0.3548, 0.4986], ["In", "4e", 0, 0.6457, 0.25]], "relaxed_in": "r²SCAN", "starting_structure": "a calculated one from the Alexandria database"}, "ground_state": {"method": "r²SCAN", "program": "dft", "energy_above_hull_meV_per_atom": 28, "magnetic_order": "none"}, "notes_on_the_results": {"notes": ["The free electrons' plasma energy is 3.82 eV (4.5 at 10° from c, 3.5 along b and 3.3 at 24° from a). The plasmon is given for light polarised in the direction in which the crystal conducts best. That polarisation's ε₁ first rises through zero at 3.54 eV, but with an ε₂ of 3.8 that is too damped to count as a plasmon. With such a loss a zero counts only if its width is under a fifth of its energy, and this one's width is 1.65 eV. The lowest zero that is sharp, or has little loss, is the plasmon at 11.20 eV.", "Up to 8 eV, the mean ε₂ of the transitions between bands has a local peak of 6.1 at 4.4 eV. For light polarised in the direction in which the crystal conducts best, the ε₂ of the transitions between bands is already over 1 at 0.3 eV, the lowest energy that is looked at, so no onset is given. A clear window, in which it stays under 1 just above the plasmon, is looked for only where the plasmon lies under 5 eV.", "At 633 nm, by axis, ε is −15 + 11i at 24° from c, −9.4 + 11i at 38° from a and −7.6 + 12i along b. Depending on the polarisation, the reflectance runs from 61 to 75%, a contrast of 14 points.", "Between 0.5 and 5 eV, a small sphere of it in water absorbs with its most prominent peak at 3.49 eV, where its cross-section for each volume is 76 μm² per μm³ and ε is −3.4 + 3.5i for the polarisation that absorbs most. The sphere's plasmon needs ε₁ near −3.5 and a small ε₂.", "From 3.40 eV to 4.34 eV, ε₁ is negative for one polarisation and positive for another, and that is the widest of several such stretches. But to count as hyperbolic it has to be larger in size than ε₂ in both, and no such range is 0.05 eV wide. Within that stretch it comes nearest at 3.76 eV, where ε is −2.1 + 3.1i along a and 1.8 + 5.1i perpendicular to the ab plane.", "The remaining notes are on the crystal's structure and ground state.", "Another structure of this formula, one built by analogy with a form of Ca₂Cu₂Ga, in space group Immm, lies 6 meV per atom below the crystal."]}, "run_times": {"this_property": ["r²SCAN single point with independent-particle optics (10 atoms, 300 k-points, 155 bands, k·p interpolation between the k-points): 66 s on 16 vCPUs (AMD EPYC)."]}}